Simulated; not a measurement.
{"formula": "SrLa2Ta2N6", "space_group": "I4/mmm", "property": "relaxed structure and formation energy", "method": {"name": "r²SCAN", "program": "dft", "known_error": "On compounds other than oxides and halides in our tests, it missed measured formation enthalpies by 0.06 eV per atom and volumes by 1.6% on average. Its competing phases and elements may have used one too. Put on one zero, their energies agreed within 0.13 meV per atom in nine of ten, but about one magnetic run in fifty ended in another state."}, "notes": ["A learned potential took the relaxation's first steps, and DFT finished it. No distortion of lower symmetry was looked for, except any that an order of spins or orbitals brings, so the crystal may be unstable against one.", "The values with spin–orbit coupling rest on a further run, with no atom moved. All the others leave it out.", "The hull is built from a list of measured and predicted phases of these elements, in the same method. Most of those were relaxed by a learned potential and then loosely by DFT, which in a few left the potential's cell as it was.", "In our tests the cohesive energies of 22 transition metals missed by 0.4 eV per atom on average, and a compound carries its elements' errors in proportion.", "A label such as N1 counts that element's sites, in the structure's order.", "Our list of phases has no other structure of this formula, so none was compared."], "caution": "Some of these results are doubtful; see the notes after them.", "structure": {"cell": {"a": 4.079, "c": 20.369}, "sites": [["Sr", "2a", 0, 0, 0], ["La", "4e", 0, 0, 0.1794], ["Ta", "4e", 0, 0, 0.3957], ["N", "4e", 0, 0, 0.3021], ["N", "8g", 0, 0.5, 0.0895]], "relaxed_in": "r²SCAN", "before_relaxation": {"source": "a calculated one, made by putting other elements into a structure from the Materials Project or the Crystallography Open Database and relaxing it with the learned potential PET-OMat", "space_group": "I4/mmm", "cell": {"a": 4.107, "c": 20.274}, "sites": [["Sr", "2a", 0, 0, 0], ["La", "4e", 0, 0, 0.1789], ["Ta", "4e", 0, 0, 0.3961], ["N", "4e", 0, 0, 0.3011], ["N", "8g", 0, 0.5, 0.0894]]}}, "values": {"formation_energy_eV_per_atom": -1.526, "energy_above_hull_meV_per_atom": 0, "cohesive_energy_eV_per_atom": 6.46, "band_gap_eV": 0.35, "gap_is_direct": false, "least_direct_gap_eV": 0.44, "density_g_per_cm3": 7.95, "volume_Å3_per_atom": 15.4, "magnetic_order": "none", "formation_energy_with_spin_orbit_eV_per_atom": -1.525, "band_gap_with_spin_orbit_eV": 0.35, "least_direct_gap_with_spin_orbit_eV": 0.42, "dimensions_of_bonding": 3, "is_polar": false, "nearest_neighbours_Å": {"Ta–N": 1.91, "La–N": 2.5, "Sr–N": 2.74}, "neighbours": {"Sr": "8 N at 2.74 Å [distorted SrN₈ cube]", "La": "9 N (1 at 2.50, 4 at 2.74 and 4 at 2.91 Å) and 4 Ta at 3.26 Å", "Ta": "5 N (1 at 1.91 and 4 at 2.06 Å) and 4 La at 3.26 Å [TaN₅ square pyramid]", "N1": "1 Ta at 1.91 Å and 5 La (1 at 2.50 and 4 at 2.91 Å)", "N2": "2 Ta at 2.06 Å (163° apart), 2 Sr at 2.74 Å and 2 La at 2.74 Å"}, "shortest_distances_of_other_pairs_Å": {"Sr–Ta": 3.58, "Sr–La": 3.65}, "lowest_mixture_of_other_formulas": [{"formula": "La3Ta2N6", "space_group": "I4/mmm", "share_of_atoms": 0.667, "formation_energy_eV_per_atom": -1.643, "structure_is_from": "the Materials Project"}, {"formula": "Sr2TaN3", "space_group": "C2/c", "share_of_atoms": 0.273, "formation_energy_eV_per_atom": -1.357, "structure_is_from": "the Materials Project"}, {"formula": "Ta3N5", "space_group": "Cmcm", "share_of_atoms": 0.04, "formation_energy_eV_per_atom": -1.274, "structure_is_from": "the Materials Project"}, {"formula": "N2", "space_group": "Pa-3", "share_of_atoms": 0.02, "formation_energy_eV_per_atom": -0.016, "structure_is_from": "the Materials Project"}], "energy_above_that_mixture_meV_per_atom": -9}, "notes_on_the_results": {"notes": ["With a gap as narrow as this crystal's, r²SCAN can put the wrong valley lowest, as it does in Ge.", "Through its 8 N, Sr shares faces with 2 La, edges with 4 Sr and 8 Ta, and corners with 8 La. Through its 9 N, La shares faces with 1 Sr, 4 La and 4 Ta, edges with 4 La, and corners with 4 Sr, 4 La and 1 Ta. Through its 5 N, Ta shares faces with 4 La, edges with 4 Sr, and corners with 1 La and 4 Ta (Ta–N–Ta 163°).", "The formation energy is relative to fcc Sr (ferromagnetic in r²SCAN, unlike the real metal; the moments lower that metal by about 8 meV per Sr atom), double hcp La, bcc Ta and N₂ molecules.", "The relaxed crystal is itself among the listed phases, one from our own calculations.", "No moments survive from a start with parallel spins.", "The band gap is indirect, from the zone-boundary point k = (0.5, 0.5, 0) to Γ. The least direct gap lies at the zone-boundary point k = (0.5, 0.5, 0). Here k is in the reciprocal axes of the conventional cell.", "In r²SCAN, a gap as narrow as this crystal's is often half the real one, or less."]}, "run_times": {"relaxation_and_ground_state": ["r²SCAN single point, 6 runs (11 atoms): from 3 s (72 k-points, light settings) to 10 s (243 k-points) on 4 vCPUs, summing to 42 s.", "r²SCAN relaxation (11 atoms, 100 k-points, 6 steps): 10 s on 4 vCPUs (AMD EPYC 9R45).", "r²SCAN single point with band energies, 3 runs (11 atoms, 128 k-points): from 6 s (bands at 29 k-points) to 8 s (bands at 10 k-points) on 4 vCPUs, summing to 21 s.", "r²SCAN+SOC single point with band energies (11 atoms, 72 k-points, bands at 8 k-points): 15 s on 4 vCPUs (Intel Xeon 6975P-C).", "Together these used 5.9 vCPU-minutes."]}}